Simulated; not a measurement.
{"material": "amorphous GaTbO₃ on monolayer WSe₂", "family": "amorphous insulators on monolayer channels", "design": {"channel": "WSe2", "host": "Ga", "guest": "Tb", "share": 0.5, "nitrogen": 0}, "what": "one periodic stack of amorphous GaTbO₃ and monolayer WSe₂, with two interfaces", "formula": "Ga26Tb26W12H8O82Se24", "method": "A stack is periodic, with one perfect trigonal prismatic sheet of 12 formula units between the two faces of a film of the insulator. The film was melted and quenched alone by the learned potential PET-MAD, with every mass set to 25 u, and four hydrogens on each face, which extra anions balance (two H₂O in an oxide). Restraints kept it within 21 Å, the anions apart, and each hydrogen on an anion near its face. That potential, with D3's dispersion, laid the sheet on the film and set the stack's height. Then r²SCAN+rVV10 relaxed its atoms for up to about eight steps at Γ, and r²SCAN at one other k-point lined up the sheet and the film's middle by the potentials at their atoms. The insulator's edges are medians over 6 cells of the glass alone, which PET-MAD quenched and r²SCAN relaxed. They are from PBE0 with 1/ε∞ of exact exchange, in one snapshot of PET-MAD's zero-point and 300 K vibrations. The sheet is cut from the 2H crystal, as r²SCAN+rVV10 relaxes that. Its edges are the free sheet's in HSE06, each moved as spin–orbit coupling moves r²SCAN's. The code is our DFT code, but for the crystal, the spin–orbit shifts and the glass's ε∞, which are VASP's.", "check_against_measurements": {"summary": "This method failed its check, against 20 barriers for holes by photoemission on MoS₂ and WS₂ of one or more layers. A change of insulator was 1.31 eV off (root mean square), where 0.5 was allowed and predicting no change gives 1.28. The values were 1.0 eV off, and the worst, one each of TiO₂ and ZnO, 2.5 eV. Three changes of channel on silica were 0.95 eV off, against 0.57. Six conduction edges by internal photoemission were from 0.4 eV too low to 1.4 eV too high. These figures are from before hydrogen was tethered to the anions in the melt. The channel's gap, which the barrier for electrons subtracts, is unchecked, as are the density, the permittivity and the bonds.", "properties": {}}, "known_limit": "Where our DFT code holds a lanthanide's 4f shell in the core, it uses pslibrary's PAW files with an added f projector. That projector was set by agreement with VASP, so a repeat in VASP isn't wholly independent.", "caveats": ["The barriers rest on the dipoles of the film's faces, which the potential and the assumed amount of hydrogen set, and the standard errors leave that out. The potential feels no long-range field, and nothing keeps a film unpolarised. So a stack's barriers are for the film's middle, between faces whose own can differ by 2 eV. An insulator that is grown on a sheet may meet it quite differently, and its screening of the sheet's gap isn't included.", "A stack has a gap if r²SCAN gives it over 0.3 eV at its one k-point. The others are averaged in, and the mean is unsound if they are the majority.", "The learned potential treated Tb as Y. DFT has Tb with its 4f shell in the core, so the edges leave out any 4f levels.", "By our own rule, a cell is partly crystallised if its cations' strongest Bragg peak is over half a perfect crystal's. Glassy ones have 0.15 to 0.4 of it, and some lie between.", "The hybrid's gaps of these glasses can miss those of real films by about 2 eV either way. Silica's is 9.9 eV against a measured 8.9 (Afanas'ev and Stesmans, 2000).", "The quick quench leaves defects in some films, such as molecules of water, or silicon with under four anions."], "this_stack": {"electron_barrier_ev": 0.864, "hole_barrier_ev": 2.568, "r2scan_gap_at_one_k_point_ev": 2.227}, "mean_of_all_stacks": {"electron_barrier_ev": 1.194, "hole_barrier_ev": 2.238, "percent_with_a_gap": 100.0}, "partly_crystallised": false, "strongest_bragg_peak_of_the_cations": 0.207, "closest_pair_across_without_hydrogen": {"atoms": "Se–O", "angstrom": 2.89}, "hydrogens_on_no_anion": 0, "oxygens_with_two_or_more_hydrogens": 0, "quench_ps": 15.3, "structure_from_learned_potential": {"lattice_angstrom": [[11.424, 0.0, 0.0], [-5.712, 9.894, 0.0], [0.0, 0.0, 24.613]], "sites_fractional": [["W", 0.1592, 0.656, 0.0748], ["Se", 0.8251, 0.3243, 0.0064], ["Se", 0.8248, 0.323, 0.1414], ["W", 0.3262, 0.9899, 0.0736], ["Se", 0.9922, 0.6555, 0.0071], ["Se", 0.993, 0.6577, 0.1418], ["W", 0.1598, 0.1565, 0.0736], ["Se", 0.824, 0.8211, 0.0066], ["Se", 0.827, 0.8255, 0.1416], ["W", 0.3237, 0.4884, 0.0753], ["Se", 0.9924, 0.1567, 0.0062], ["Se", 0.9909, 0.156, 0.1394], ["W", 0.492, 0.824, 0.0749], ["Se", 0.1597, 0.4903, 0.0066], ["Se", 0.1572, 0.4892, 0.1423], ["W", 0.492, 0.3235, 0.0752], ["Se", 0.159, 0.9892, 0.006], ["Se", 0.1595, 0.9893, 0.1408], ["W", 0.659, 0.6563, 0.0757], ["Se", 0.3266, 0.3243, 0.007], ["Se", 0.3234, 0.3213, 0.1426], ["W", 0.8236, 0.9889, 0.0733], ["Se", 0.4909, 0.6549, 0.0088], ["Se", 0.4908, 0.6566, 0.1428], ["W", 0.6587, 0.1563, 0.0739], ["Se", 0.3252, 0.8217, 0.0071], ["Se", 0.3256, 0.8246, 0.142], ["W", 0.8252, 0.4899, 0.0751], ["Se", 0.4928, 0.1584, 0.0065], ["Se", 0.4917, 0.1554, 0.1419], ["W", 0.9922, 0.8232, 0.074], ["Se", 0.6586, 0.4902, 0.0087], ["Se", 0.6591, 0.4899, 0.1431], ["W", 0.9921, 0.3245, 0.0736], ["Se", 0.6572, 0.989, 0.0062], ["Se", 0.6596, 0.9906, 0.1419], ["O", 0.6276, 0.5641, 0.6212], ["O", 0.9111, 0.6758, 0.5886], ["O", 0.998, 0.792, 0.8802], ["Ga", 0.8989, 0.7546, 0.8179], ["Tb", 0.4027, 0.2978, 0.7726], ["O", 0.6433, 0.6415, 0.2544], ["Tb", 0.695, 0.4686, 0.5486], ["O", 0.6255, 0.246, 0.8336], ["O", 0.0513, 0.4628, 0.4704], ["Ga", 0.9761, 0.9263, 0.6996], ["O", 0.8329, 0.7894, 0.3564], ["Ga", 0.1685, 0.7997, 0.6993], ["O", 0.1809, 0.1633, 0.783], ["O", 0.0432, 0.2245, 0.4088], ["Ga", 0.1307, 0.4148, 0.4183], ["O", 0.1584, 0.8055, 0.7881], ["O", 0.3118, 0.9023, 0.4306], ["Tb", 0.922, 0.0446, 0.568], ["O", 0.4272, 0.8442, 0.8095], ["O", 0.4946, 0.4983, 0.8033], ["O", 0.0179, 0.6291, 0.6974], ["O", 0.7488, 0.4306, 0.3701], ["Ga", 0.0566, 0.7116, 0.2705], ["O", 0.3372, 0.2439, 0.6196], ["O", 0.0559, 0.4347, 0.3515], ["Tb", 0.8686, 0.8035, 0.4467], ["Ga", 0.3034, 0.3161, 0.5578], ["Ga", 0.3481, 0.9365, 0.5043], ["Ga", 0.4545, 0.1343, 0.8665], ["O", 0.3071, 0.6855, 0.361], ["O", 0.3579, 0.8635, 0.7077], ["Tb", 0.687, 0.1773, 0.5609], ["O", 0.004, 0.2899, 0.7522], ["Tb", 0.5751, 0.165, 0.4227], ["O", 0.4126, 0.711, 0.6326], ["O", 0.6682, 0.5002, 0.8907], ["Tb", 0.4254, 0.7532, 0.437], ["O", 0.329, 0.7699, 0.5236], ["O", 0.5209, 0.4501, 0.3359], ["Tb", 0.4029, 0.9009, 0.3241], ["O", 0.3678, 0.9686, 0.8969], ["O", 0.872, 0.1796, 0.5176], ["O", 0.9585, 0.8979, 0.5235], ["Tb", 0.6041, 0.915, 0.6568], ["O", 0.1333, 0.5666, 0.6089], ["O", 0.4778, 0.422, 0.5298], ["O", 0.594, 0.2925, 0.6143], ["Tb", 0.8416, 0.3392, 0.3213], ["Ga", 0.068, 0.8665, 0.5698], ["O", 0.9941, 0.9327, 0.6239], ["Ga", 0.2791, 0.8305, 0.8488], ["O", 0.5243, 0.6754, 0.4875], ["Ga", 0.9726, 0.5658, 0.6258], ["Tb", 0.502, 0.6319, 0.5683], ["O", 0.5546, 0.6876, 0.3832], ["O", 0.9204, 0.0527, 0.7103], ["Ga", 0.754, 0.4395, 0.8466], ["Ga", 0.871, 0.145, 0.4419], ["Tb", 0.7645, 0.5982, 0.3137], ["Ga", 0.1888, 0.5739, 0.3084], ["O", 0.8049, 0.9638, 0.4374], ["Ga", 0.4266, 0.263, 0.347], ["O", 0.8971, 0.4078, 0.8419], ["O", 0.1757, 0.6474, 0.8645], ["O", 0.7846, 0.0995, 0.6255], ["Tb", 0.3579, 0.059, 0.6284], ["O", 0.6323, 0.0324, 0.7511], ["O", 0.296, 0.4334, 0.4279], ["Ga", 0.4959, 0.3872, 0.6484], ["O", 0.8951, 0.0524, 0.3151], ["Tb", 0.2054, 0.1791, 0.4372], ["O", 0.5665, 0.7302, 0.8844], ["O", 0.8214, 0.7556, 0.6952], ["Tb", 0.2311, 0.4644, 0.6682], ["O", 0.5384, 0.8357, 0.2908], ["O", 0.2586, 0.4701, 0.2811], ["O", 0.1147, 0.115, 0.2509], ["Ga", 0.6031, 0.5982, 0.8587], ["O", 0.1644, 0.8478, 0.3292], ["O", 0.1682, 0.9647, 0.7033], ["Tb", 0.0581, 0.3849, 0.5508], ["O", 0.7953, 0.2294, 0.4026], ["O", 0.5111, 0.0068, 0.6107], ["Tb", 0.468, 0.6138, 0.3034], ["O", 0.931, 0.2621, 0.2582], ["O", 0.8069, 0.297, 0.7071], ["Tb", 0.6261, 0.6097, 0.7312], ["O", 0.9874, 0.9147, 0.7795], ["O", 0.9959, 0.6978, 0.4333], ["O", 0.2855, 0.4629, 0.5799], ["Tb", 0.8675, 0.4808, 0.4427], ["O", 0.4775, 0.1494, 0.7064], ["Ga", 0.2859, 0.7352, 0.5952], ["O", 0.7282, 0.7379, 0.8119], ["O", 0.5488, 0.9487, 0.3922], ["Ga", 0.9095, 0.2085, 0.6802], ["Tb", 0.6518, 0.8841, 0.8109], ["O", 0.8501, 0.0687, 0.8226], ["Ga", 0.0046, 0.131, 0.7776], ["O", 0.7039, 0.3249, 0.4942], ["Ga", 0.1746, 0.9888, 0.7805], ["O", 0.2377, 0.1908, 0.3444], ["O", 0.2028, 0.6942, 0.2565], ["O", 0.9146, 0.5363, 0.2843], ["Ga", 0.3825, 0.7326, 0.747], ["O", 0.0823, 0.9661, 0.4115], ["O", 0.9506, 0.7839, 0.2592], ["O", 0.5264, 0.0607, 0.5008], ["O", 0.052, 0.2861, 0.6328], ["O", 0.4041, 0.2643, 0.8703], ["Ga", 0.6509, 0.2841, 0.6853], ["O", 0.1391, 0.2132, 0.5248], ["Tb", 0.1125, 0.2668, 0.3071], ["Ga", 0.1423, 0.8402, 0.4047], ["O", 0.3604, 0.068, 0.7978], ["Tb", 0.6987, 0.8968, 0.3561], ["O", 0.8457, 0.5819, 0.7944], ["O", 0.4319, 0.2614, 0.4256], ["O", 0.5548, 0.7628, 0.7337], ["O", 0.7348, 0.5832, 0.4727], ["O", 0.7096, 0.831, 0.5978], ["O", 0.6042, 0.4065, 0.7138], ["Tb", 0.0341, 0.9511, 0.3174], ["O", 0.4872, 0.1401, 0.335], ["Ga", 0.4625, 0.0145, 0.7534], ["O", 0.869, 0.412, 0.5854], ["Ga", 0.8028, 0.7446, 0.6208], ["O", 0.2435, 0.9899, 0.5425], ["Tb", 0.5167, 0.5043, 0.4363], ["O", 0.2261, 0.5795, 0.742], ["O", 0.4024, 0.4418, 0.6978], ["Tb", 0.0403, 0.562, 0.7843], ["Tb", 0.7999, 0.2218, 0.7938], ["O", 0.1946, 0.8258, 0.6209], ["H", 0.9388, 0.294, 0.2215], ["H", 0.061, 0.0905, 0.2184], ["H", 0.877, 0.0788, 0.2799], ["H", 0.6982, 0.7189, 0.232], ["H", 0.962, 0.8182, 0.9102], ["H", 0.5032, 0.7082, 0.914], ["H", 0.1198, 0.6274, 0.8964], ["H", 0.4792, 0.3436, 0.887]]}, "structure_after_r2scan": {"lattice_angstrom": [[11.424, 0.0, 0.0], [-5.712, 9.894, 0.0], [0.0, 0.0, 24.613]], "sites_fractional": [["W", 0.0951, 0.6303, 0.0708], ["Se", 0.7614, 0.2972, 0.0024], ["Se", 0.7613, 0.2964, 0.1385], ["W", 0.2622, 0.9632, 0.0695], ["Se", 0.9276, 0.6281, 0.0026], ["Se", 0.928, 0.63, 0.1386], ["W", 0.0952, 0.1298, 0.0702], ["Se", 0.7611, 0.795, 0.0025], ["Se", 0.7637, 0.7983, 0.1377], ["W", 0.2607, 0.4624, 0.0713], ["Se", 0.9283, 0.1302, 0.0022], ["Se", 0.9271, 0.1285, 0.1375], ["W", 0.428, 0.7974, 0.0705], ["Se", 0.0953, 0.4635, 0.0029], ["Se", 0.0945, 0.4639, 0.1387], ["W", 0.4272, 0.2967, 0.0717], ["Se", 0.0954, 0.9638, 0.002], ["Se", 0.0956, 0.9618, 0.1375], ["W", 0.5948, 0.6297, 0.0714], ["Se", 0.262, 0.2973, 0.003], ["Se", 0.2601, 0.296, 0.1392], ["W", 0.7609, 0.9629, 0.0697], ["Se", 0.4269, 0.6286, 0.004], ["Se", 0.428, 0.6308, 0.1392], ["W", 0.5955, 0.1299, 0.0703], ["Se", 0.2608, 0.7955, 0.0022], ["Se", 0.262, 0.7983, 0.1382], ["W", 0.7606, 0.4628, 0.0707], ["Se", 0.4297, 0.1327, 0.003], ["Se", 0.4279, 0.1285, 0.1385], ["W", 0.9289, 0.7961, 0.07], ["Se", 0.592, 0.462, 0.0041], ["Se", 0.5947, 0.463, 0.1395], ["W", 0.928, 0.2967, 0.0703], ["Se", 0.5943, 0.9631, 0.002], ["Se", 0.5953, 0.9633, 0.1383], ["O", 0.6472, 0.5737, 0.6224], ["O", 0.9299, 0.6863, 0.5888], ["O", 0.0386, 0.8046, 0.8762], ["Ga", 0.9222, 0.7619, 0.8188], ["Tb", 0.4263, 0.3012, 0.7731], ["O", 0.6503, 0.6384, 0.255], ["Tb", 0.7147, 0.4774, 0.5498], ["O", 0.6361, 0.2562, 0.8347], ["O", 0.0617, 0.4728, 0.4718], ["Ga", 0.9986, 0.9382, 0.7001], ["O", 0.8443, 0.7993, 0.3563], ["Ga", 0.1879, 0.8077, 0.7007], ["O", 0.1998, 0.1721, 0.7821], ["O", 0.0744, 0.2459, 0.4127], ["Ga", 0.149, 0.4354, 0.4193], ["O", 0.1755, 0.809, 0.7861], ["O", 0.3163, 0.8903, 0.4309], ["Tb", 0.9429, 0.0569, 0.5695], ["O", 0.4425, 0.8488, 0.8102], ["O", 0.5304, 0.4983, 0.8085], ["O", 0.0345, 0.638, 0.6976], ["O", 0.7418, 0.4166, 0.3719], ["Ga", 0.0585, 0.7106, 0.2712], ["O", 0.358, 0.2571, 0.6205], ["O", 0.0675, 0.445, 0.353], ["Tb", 0.8757, 0.8066, 0.4475], ["Ga", 0.3234, 0.3282, 0.5584], ["Ga", 0.3617, 0.935, 0.5033], ["Ga", 0.467, 0.1374, 0.8683], ["O", 0.3255, 0.6939, 0.355], ["O", 0.3775, 0.8686, 0.7083], ["Tb", 0.702, 0.1819, 0.5616], ["O", 0.0217, 0.3015, 0.7536], ["Tb", 0.5925, 0.1759, 0.4237], ["O", 0.4321, 0.7178, 0.6354], ["O", 0.7116, 0.5265, 0.8968], ["Tb", 0.4329, 0.7424, 0.4376], ["O", 0.3506, 0.773, 0.526], ["O", 0.5258, 0.4557, 0.3404], ["Tb", 0.4202, 0.914, 0.3274], ["O", 0.3839, 0.9695, 0.8972], ["O", 0.8915, 0.1918, 0.5189], ["O", 0.979, 0.9098, 0.5228], ["Tb", 0.6245, 0.9221, 0.6601], ["O", 0.152, 0.5746, 0.611], ["O", 0.4969, 0.4363, 0.5305], ["O", 0.6099, 0.2959, 0.6147], ["Tb", 0.8517, 0.3406, 0.3211], ["Ga", 0.0846, 0.8742, 0.5696], ["O", 0.0161, 0.943, 0.6244], ["Ga", 0.291, 0.8319, 0.8488], ["O", 0.5663, 0.7, 0.488], ["Ga", 0.9917, 0.5756, 0.6263], ["Tb", 0.5243, 0.6455, 0.5685], ["O", 0.5745, 0.6977, 0.3835], ["O", 0.9412, 0.0632, 0.7115], ["Ga", 0.7702, 0.4488, 0.8478], ["Ga", 0.8967, 0.1614, 0.4435], ["Tb", 0.7657, 0.5983, 0.3187], ["Ga", 0.1974, 0.5777, 0.3061], ["O", 0.834, 0.9819, 0.4383], ["Ga", 0.4355, 0.2688, 0.3506], ["O", 0.9113, 0.4157, 0.8422], ["O", 0.193, 0.6471, 0.8614], ["O", 0.8033, 0.1073, 0.6269], ["Tb", 0.3759, 0.0678, 0.6282], ["O", 0.6478, 0.0376, 0.753], ["O", 0.3253, 0.5, 0.4339], ["Ga", 0.5168, 0.3988, 0.6501], ["O", 0.9093, 0.0702, 0.3174], ["Tb", 0.2098, 0.1637, 0.4411], ["O", 0.5705, 0.7259, 0.8848], ["O", 0.8445, 0.7674, 0.6965], ["Tb", 0.2524, 0.4695, 0.6693], ["O", 0.5579, 0.8519, 0.292], ["O", 0.2708, 0.4748, 0.2818], ["O", 0.1216, 0.1214, 0.2511], ["Ga", 0.6299, 0.6077, 0.8639], ["O", 0.1747, 0.8472, 0.3272], ["O", 0.1908, 0.9753, 0.7037], ["Tb", 0.0772, 0.3966, 0.5515], ["O", 0.8154, 0.2394, 0.4044], ["O", 0.5296, 0.0129, 0.6132], ["Tb", 0.4797, 0.6272, 0.3039], ["O", 0.9529, 0.2792, 0.257], ["O", 0.8237, 0.3015, 0.7079], ["Tb", 0.656, 0.6162, 0.7363], ["O", 0.007, 0.9211, 0.7798], ["O", 0.9973, 0.6959, 0.4282], ["O", 0.3046, 0.4743, 0.5802], ["Tb", 0.8766, 0.48, 0.4415], ["O", 0.4942, 0.1559, 0.7085], ["Ga", 0.3062, 0.743, 0.5979], ["O", 0.7532, 0.751, 0.8179], ["O", 0.5619, 0.958, 0.3952], ["Ga", 0.9287, 0.2169, 0.681], ["Tb", 0.6677, 0.8893, 0.8146], ["O", 0.8687, 0.077, 0.8233], ["Ga", 0.0243, 0.1429, 0.7789], ["O", 0.7165, 0.3288, 0.4957], ["Ga", 0.1927, 0.9975, 0.7807], ["O", 0.247, 0.1931, 0.3478], ["O", 0.1899, 0.6769, 0.2504], ["O", 0.9151, 0.5395, 0.2895], ["Ga", 0.4024, 0.7377, 0.7478], ["O", 0.0922, 0.9615, 0.4106], ["O", 0.9581, 0.7879, 0.2581], ["O", 0.5357, 0.0687, 0.5023], ["O", 0.0705, 0.2918, 0.6333], ["O", 0.4038, 0.2572, 0.872], ["Ga", 0.6678, 0.2874, 0.6851], ["O", 0.1587, 0.2228, 0.5261], ["Tb", 0.1264, 0.2739, 0.3102], ["Ga", 0.1501, 0.8345, 0.4024], ["O", 0.3758, 0.0712, 0.7994], ["Tb", 0.7139, 0.9106, 0.3588], ["O", 0.8551, 0.5879, 0.7926], ["O", 0.4364, 0.2662, 0.4294], ["O", 0.5755, 0.766, 0.7374], ["O", 0.7485, 0.5843, 0.4721], ["O", 0.7305, 0.841, 0.5999], ["O", 0.627, 0.4134, 0.7133], ["Tb", 0.0423, 0.954, 0.3165], ["O", 0.4938, 0.1452, 0.3381], ["Ga", 0.4774, 0.0176, 0.7545], ["O", 0.8867, 0.4227, 0.5859], ["Ga", 0.8218, 0.7535, 0.6226], ["O", 0.2586, 0.9925, 0.5413], ["Tb", 0.5318, 0.5116, 0.4377], ["O", 0.2451, 0.5856, 0.7417], ["O", 0.4251, 0.4496, 0.7018], ["Tb", 0.0554, 0.5624, 0.7821], ["Tb", 0.8142, 0.2272, 0.7951], ["O", 0.2141, 0.8338, 0.6221], ["H", 0.9819, 0.327, 0.223], ["H", 0.0682, 0.1004, 0.2185], ["H", 0.8911, 0.0896, 0.281], ["H", 0.7134, 0.7134, 0.233], ["H", 0.0059, 0.8164, 0.9107], ["H", 0.4886, 0.693, 0.9058], ["H", 0.1399, 0.6176, 0.8942], ["H", 0.4618, 0.3351, 0.8939]]}, "definitions": "The barrier for holes is the channel's valence edge less the insulator's, and that for electrons is the insulator's conduction edge less the channel's. By our own rule, the glass's valence edge passes over one filled level for every 20 anions, which in oxides usually puts it 0.2 to 0.7 eV under the highest, and with nitrogen can put it further. Its conduction edge passes over up to as many empty levels that are spread over fewer than ten atoms.", "run_times": ["r²SCAN and HSE06 on the channel in our DFT code, 2 runs (3 to 12 atoms): 24 to 45 s each on 16 vCPUs (AMD EPYC, Intel Xeon).", "melt, quench and vibrations of the glass with PET-MAD, 6 runs (110 atoms): 2,431 to 2,535 s each on 4 vCPUs (AMD EPYC).", "r²SCAN relaxation of the glass in our DFT code, 6 runs (110 atoms): 120 to 667 s each on 16 vCPUs (AMD EPYC).", "levels of the glass in our DFT code, once with HSE06 and twice with dielectric-dependent PBE0, 6 runs (110 atoms): 600 to 714 s each on 16 vCPUs (AMD EPYC, Intel Xeon).", "melt and quench of the film with PET-MAD, 16 runs (142 atoms): 2,154 to 3,027 s each on 4 vCPUs (AMD EPYC).", "relaxation of the sheet on the film with PET-MAD and D3, 16 runs (178 atoms): 396 to 761 s each on 4 vCPUs (AMD EPYC).", "r²SCAN+rVV10 relaxation of the stack in our DFT code, 15 runs (178 atoms): 100 to 294 s each on 16 vCPUs (AMD EPYC, Intel Xeon).", "r²SCAN+rVV10 relaxation of the stack in our DFT code, with no result as it stopped with an error, 2 runs: 269 to 291 s each on 16 vCPUs (AMD EPYC)."]}